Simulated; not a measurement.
{"property": "capture of carriers at a defect's level", "host": "β-Si₃N₄", "formula": "Si3N4", "space_group": "P6_3/m", "defect": "Hf on a site of Si next to P on a site of Si", "symbol": "Hf_Si–P_Si", "level": "(-1/-2)", "method": "Every value is calculated by DFT, and not measured, in our plane-wave PAW DFT code. Each is under its method's name: the screened hybrid HSE06; DD-r²SCAN, which is r²SCAN with a share of 1/ε∞ = 0.248 of unscreened exact exchange; the middle-range hybrid HISS; or plain r²SCAN, whose gap is too narrow. The cell has 168 sites, on r²SCAN's lattice, with one mean-value k-point and smooth cutoffs centred on 480 eV (HSE06 and HISS) and 510 eV (DD-r²SCAN and r²SCAN). Each charge's start came from a search of many sites, shapes and spins in r²SCAN and HSE06, on an earlier build. HSE06 relaxed those starts. To find two states that a downhill path joins, one charge's structure is then given the other charge and relaxed. Each method relaxed both states at those spins, and followed each along the line through the minima, with closed shells kept unpolarised. Lower electronic states were searched for at both minima's structures, and not at the other points. The points take a looser SCF tolerance than the default, which moved a test's energy by under 0.2 meV. Where the carrier leaves its orbital on the defect, the difference of the two curves is extended as a straight line. Levels have Kumagai and Oba's correction (Phys. Rev. B 89, 195205), and count from that method's own band edges. The ions beyond the cell are added, as a second vibration that a point charge displaces, to the relaxation energies, Huang–Rhys factors, light, barriers and cross-sections. Cross-sections follow Alkauskas, Yan and Van de Walle (Phys. Rev. B 90, 075202), on each method's anharmonic curves. All take HSE06's electron–phonon coupling with the bands within 26 meV of the edge, uncorrected for the cell's charge, and a point charge's Sommerfeld factor at HSE06's harmonic mean mass. That analysis is by our own code. There is no spin–orbit coupling, dispersion term, vibrational entropy or narrowing of the gap by vibrations.", "lab_check": {"result": "This kind missed most of the marks that were set before it was compared with measurements. Only its levels passed. The figures are HSE06's, mostly for Si, Ge and GaN, and no gate oxide or silicon nitride was checked.", "levels": "Passed in HSE06 and DD-r²SCAN, and missed in the other two. 55 of 57 were found, and missed by 0.13 eV on average (10% of the gap), and by up to 0.67. DD-r²SCAN's missed by 0.13, HISS's by 0.18 and r²SCAN's by 0.28. Differences within a host missed by 0.14 eV, which is 90% of their mean size, though those over 0.2 eV had the right sign in 93% of pairs. The only three in oxides (Ga₂O₃ and ZnO) were all about 0.4 eV too shallow (34 to 71% of their depth). HSE06's gaps of GaN and AlN are 8% too narrow, and the other hybrids' 5 to 16% too wide. Oxides' gaps may be further off.", "relaxation_energies": "Missed. 20 were too large by 0.17 eV on average (53% of the measured mean), as an offset and not a factor, and the other hybrids' were larger still. In GaN about 0.07 eV of that comes from how the measured ones are defined. Changes within a host were good to 28%, and those over 0.1 eV had the right sign in 96% of pairs. Ten phonon energies were 37% too low, largely as they leave out the ions beyond the cell.", "light": "Missed. All 16 energies were too low, by 0.45 eV on average (17%; DD-r²SCAN's missed by 12% and HISS's by 11%) and by up to 1.3 in ZnO, though changes over 0.2 eV within a host all had the right sign. Ten widths in GaN were within 11% on average, but their order was unreliable.", "cross_sections": "Missed badly. 30 of 44 got a value. The 16 that release under three times their relaxation energy were off by a median factor of 10, and by up to 10⁵. The other 14 were off by a median factor of about 6,000, and by up to 10¹⁰ or more, nearly all too low, as were all 7 at attractive centres.", "barriers": "Missed. The cross-sections' own had a value for only 11, which missed by 0.02 eV on average, or as much as their size. Of the 16 classical barriers on the curves, 8 were under 0.1 eV, and the rest were 0.12 to 2.3 eV. So a high barrier or a small cross-section here doesn't show that the real capture is slow."}, "known_error": "A random sample, of 69 levels of 25 defects, was repeated in HSE06 in a cell about twice as large, at one k-point. In gaps over 2 eV the levels moved by 0.3% of the gap on average, the relaxation energies by 1.5% of their mean and the barriers by 5% of theirs. In narrower gaps those were 1.3%, 7% and 27%, the last mostly in a few cases. Cross-sections typically moved under twofold, but at worst by over 10⁵ (in Ge). By the later, fuller set of those repeats, about one in nine distances between the minima, and one in seven Huang–Rhys factors, moved by 10% or more. Searching 26 crossings in all coordinates changed their barriers by about 20% of their mean, and lowered 5 by over 0.1 eV. In a small cell, VASP's HSE06 repeated 172 sums of the two relaxation energies to 0.3% of their mean in the wider gaps, and to 0.5% in the narrower. In one more it ended in another electronic state, and was 55% higher. A barrier that rests on an extended curve is rough. Searching 61 defects again, with three times the random moves, found a lower state at 7 of their 183 stable charges (4%).", "definitions": "Q is the mass-weighted distance along the straight line from the higher charge's minimum (x = 0) to the lower's (x = 1). A charge's relaxation energy is its energy at the other's structure above its own minimum. Its phonon energy is from the cell's curvature along Q about that minimum, and its Huang–Rhys factor counts the phonons in its relaxation. A barrier on the curves is the least classical energy at which the two states meet, with the carrier at its band's edge. Tunnelling or a crossing off the line can make a real activation energy far lower, and a repulsive centre's field adds to it. Marcus's is (released − λ)²/4λ, for the mean relaxation energy λ, where the two are within twofold. A capture is inverted if it releases more than the final charge's relaxation energy. Light's energies are vertical ones, between the level and that band's edge. They're given where they lie in the gap and both charges keep the carrier on the defect, and don't show that it glows. A width is at half height, for a Gaussian. It takes one vibration along the line for all those in the cell, and so is narrower than they would give wherever soft and stiff ones both take part. A cross-section is for direct capture by many phonons alone, into one final structure, and is the coefficient over √(3kT/m), with the density-of-states mass. It leaves out capture through excited or hydrogen-like states, other vibrations, Auger capture and light, so a real one can be far larger. The carrier is taken to be in its band, though many oxides trap holes by themselves. A host's atom between the sites, with an empty site beside it, has sometimes just swung aside by about 1 Å, with its bonds whole. A small v is a vacancy.", "notes_with_values_in_HSE06_unless_they_name_another_method": ["Some of these results are doubtful; see the notes after them."], "band_gap_eV": {"HSE06": 5.77, "DD-r²SCAN": 6.95, "HISS": 6.62, "r²SCAN": 4.99}, "level_above_valence_band_eV": {"HSE06": 5.15, "DD-r²SCAN": 5.71, "HISS": 5.75, "r²SCAN": 4.49}, "distance_between_the_minima_u½Å": {"HSE06": 1.94, "DD-r²SCAN": 2.03, "HISS": 1.9, "r²SCAN": 2.02}, "longest_move_of_an_atom_Å": {"HSE06": 0.13, "DD-r²SCAN": 0.13, "HISS": 0.13, "r²SCAN": 0.12}, "part_of_each_relaxation_energy_from_ions_beyond_the_cell_eV": 0.21, "states": [{"charge": -1, "net_spin_μB": 0, "structure_in_HSE06": "One Hf lies 0.54 Å from a 4-fold site of Si, with 5 N at 2.01 to 2.30 Å. One P lies between the sites, with 3 N at 1.62 to 1.70 Å and 2 Si at 2.47 Å. A 4-fold site of Si is empty, 2.49 Å from the Hf and 1.07 Å from the P. Those two atoms are 3.24 Å apart.", "relaxation_energy_eV": {"HSE06": 0.91, "DD-r²SCAN": 1.0, "HISS": 0.94, "r²SCAN": 0.94}, "phonon_energy_meV": {"HSE06": 40, "DD-r²SCAN": 40, "HISS": 41, "r²SCAN": 39}, "Huang_Rhys_factor": {"HSE06": 19.0, "DD-r²SCAN": 21.0, "HISS": 19.0, "r²SCAN": 20.0}}, {"charge": -2, "net_spin_μB": 1, "structure_in_HSE06": "One Hf lies 0.56 Å from a 4-fold site of Si, with 5 N at 2.02 to 2.36 Å. One P lies between the sites, with 3 N at 1.61 to 1.70 Å and 2 Si at 2.45 to 2.46 Å. A 4-fold site of Si is empty, 2.53 Å from the Hf and 1.04 Å from the P. Those two atoms are 3.29 Å apart.", "relaxation_energy_eV": {"HSE06": 0.66, "DD-r²SCAN": 0.73, "HISS": 0.71, "r²SCAN": 0.63}, "phonon_energy_meV": {"HSE06": 34, "DD-r²SCAN": 35, "HISS": 36, "r²SCAN": 33}, "Huang_Rhys_factor": {"HSE06": 15.0, "DD-r²SCAN": 17.0, "HISS": 16.0, "r²SCAN": 15.0}}], "electron_capture": {"reaction": "Hf_Si–P_Si(-1) + e⁻ → Hf_Si–P_Si(-2)", "centre": "repulsive", "energy_released_eV": {"HSE06": 0.62, "DD-r²SCAN": 1.24, "HISS": 0.88, "r²SCAN": 0.5}, "barrier_rests_on_an_extended_curve_in": "HISS", "barrier_on_the_curves_eV": {"HSE06": 0.0, "HISS": 0.01, "r²SCAN": 0.01}, "Marcus's_barrier_eV": {"HSE06": 0.01, "DD-r²SCAN": 0.04, "HISS": 0.0, "r²SCAN": 0.03}, "emitted_light_eV": {"DD-r²SCAN": 0.51, "HISS": 0.16}, "absorbed_light_that_frees_the_carrier_eV": {"HSE06": 1.52, "DD-r²SCAN": 2.24, "HISS": 1.81, "r²SCAN": 1.44}, "direct_multiphonon_cross_section_at_300_K_cm²": {"HSE06": 2.4e-17, "DD-r²SCAN": 2.5e-18, "HISS": 1.7e-17, "r²SCAN": 2.2e-17}, "its_range_among_the_hybrids_in_decades": 1.0, "in_HSE06": {"coupling_eV_per_u½Å": 0.038, "coupling_taken_at": "Hf_Si–P_Si(-2)", "Sommerfeld_factor_at_300_K": 0.0019, "coefficient_at_300_K_cm³_per_s": 3.3e-10, "cross_section_cm²": {"150 K": 3.9e-18, "450 K": 5.2e-17}, "its_activation_energy_near_300_K_eV": 0.06}}, "hole_capture": {"reaction": "Hf_Si–P_Si(-2) + h⁺ → Hf_Si–P_Si(-1)", "centre": "attractive", "energy_released_eV": {"HSE06": 5.15, "DD-r²SCAN": 5.71, "HISS": 5.75, "r²SCAN": 4.49}, "barrier_rests_on_an_extended_curve_in": "r²SCAN", "barrier_on_the_curves_eV": {"HSE06": "over 2.5", "DD-r²SCAN": "over 2.5", "HISS": "over 2.5", "r²SCAN": "over 2.5"}, "Marcus's_barrier_eV": {"HSE06": "over 2.5", "DD-r²SCAN": "over 2.5", "HISS": "over 2.5", "r²SCAN": "over 2.5"}, "emitted_light_eV": {"HSE06": 4.24, "DD-r²SCAN": 4.71, "HISS": 4.81, "r²SCAN": 3.55}, "its_width_at_0_K_eV": {"HSE06": 0.57, "DD-r²SCAN": 0.59, "HISS": 0.58, "r²SCAN": 0.58}, "absorbed_light_that_frees_the_carrier_eV": {"DD-r²SCAN": 6.44, "HISS": 6.46}, "doubts_on_the_cross_section": "In HSE06 the capture releases over three times its relaxation energy, where one vibration gives far too little, and other routes usually take over. An attractive centre often captures much faster through its hydrogen-like states.", "direct_multiphonon_cross_section_at_300_K_cm²": {"HSE06": "under 1e-24", "DD-r²SCAN": "under 1e-24", "HISS": "under 1e-24", "r²SCAN": "under 1e-24"}, "in_HSE06": {"coupling_eV_per_u½Å": 0.053, "coupling_taken_at": "Hf_Si–P_Si(-1)", "Sommerfeld_factor_at_300_K": 41.0}}, "agreement_between_methods": {"the_level_lies": {"in the gap's upper half": "HSE06, DD-r²SCAN, HISS and r²SCAN"}, "the_lower_barrier_on_the_curves_is": {"the electron's": "HSE06, DD-r²SCAN, HISS and r²SCAN"}, "the_electron's_capture_is": {"not inverted": "HSE06 and r²SCAN", "inverted": "DD-r²SCAN and HISS"}, "the_hole's_capture_is": {"inverted": "HSE06, DD-r²SCAN, HISS and r²SCAN"}, "range_of_λ_among_the_hybrids_as_percent_of_its_mean": 10}, "atoms_in_HSE06": {"orbital_that_takes_the_carrier": "By Löwdin's projections at x = 0.5 and one k-point, which can make like atoms differ, it has 59% on Hf1 (mostly d), and 3% on the half of the atoms that is furthest from the defect.", "bonds_and_near_distances_that_change_most_Å_from_-1_to_-2": ["N7–Hf1 2.190 → 2.255", "N4–Hf1 2.301 → 2.358", "N1–Hf1 2.046 → 2.100", "Si2–N8 1.734 → 1.780", "Si3–N9 1.735 → 1.780", "Si1–N5 1.683 → 1.654"], "columns": "atom | place at x = 0, in Å from the defect's middle | move to x = 1, in Å | moments at x = 0 and 1, in μB | Bader charges likewise", "nearest_atoms": ["Hf1 | -1.78 0.65 0.00 | -0.01 0.10 0.00 | 0.00 0.43 | 2.53 2.21", "P1 | 1.11 -0.81 0.00 | 0.01 0.03 0.00 | 0.00 0.02 | 2.20 2.18", "N1 | -0.50 -0.95 0.00 | 0.01 0.05 0.00 | 0.00 0.01 | -2.20 -2.22", "N2 | 1.60 -0.16 1.49 | 0.00 0.00 0.01 | 0.00 0.00 | -2.32 -2.32", "N3 | 1.60 -0.16 -1.50 | 0.00 0.00 -0.01 | 0.00 0.00 | -2.32 -2.33", "N4 | 0.13 1.93 0.00 | 0.13 -0.01 0.00 | 0.00 0.03 | -2.26 -2.29", "N5 | -2.33 1.62 -1.67 | -0.05 -0.03 -0.07 | 0.00 0.03 | -2.21 -2.29", "N6 | -2.33 1.62 1.67 | -0.05 -0.03 0.07 | 0.00 0.03 | -2.21 -2.29", "N7 | -3.63 -0.52 0.00 | -0.03 0.01 0.00 | 0.00 0.01 | -2.26 -2.28", "Si1 | -2.33 0.56 -2.98 | -0.01 -0.03 -0.03 | 0.00 0.01 | 3.19 3.19", "Si2 | -2.53 3.30 -1.51 | 0.02 -0.06 0.06 | 0.00 0.09 | 3.19 3.16", "Si3 | -2.53 3.30 1.52 | 0.02 -0.06 -0.05 | 0.00 0.09 | 3.19 3.16", "N8 | -3.37 3.74 -2.96 | 0.02 0.00 0.02 | 0.00 0.01 | -2.40 -2.39", "N9 | -3.37 3.73 2.97 | 0.02 0.00 -0.02 | 0.00 0.01 | -2.40 -2.39"]}, "curves_in_HSE06": {"columns": "x | Q in u½Å | the cell's energy in eV above its own minimum, of Hf_Si–P_Si(-1) | of Hf_Si–P_Si(-2). Brackets mark a point that the curve leaves out, as one charge's electrons are changing their state there or before it, and a dash one that wasn't obtained.", "points": ["-1.90 | -3.68 | 2.601 | –", "-1.40 | -2.71 | 1.401 | –", "-0.92 | -1.78 | 0.602 | (1.531)", "-0.45 | -0.86 | 0.141 | 0.903", "0.00 | 0.00 | 0.000 | 0.453", "0.25 | 0.48 | 0.044 | 0.263", "0.50 | 0.97 | 0.176 | 0.121", "0.75 | 1.45 | 0.395 | 0.031", "1.00 | 1.94 | 0.700 | 0.000", "1.53 | 2.97 | 1.634 | 0.156", "2.04 | 3.95 | 2.847 | 0.618", "2.53 | 4.91 | 4.346 | 1.414", "3.04 | 5.90 | 6.150 | 2.612"]}, "host_crystal": {"primitive_cell_Å": ["0.0000 0.0000 -2.9061", "3.8027 -6.5865 0.0000", "-7.6055 0.0000 0.0000"], "supercell_matrix": [[0, 2, 1], [0, 1, -1], [-4, -1, 0]], "nearest_image_Å": 13.2, "means_over_directions_in_r²SCAN": {"optical_permittivity": 4.02, "static_permittivity": 7.75, "mean_longitudinal_optical_phonon_meV": 130}, "masses_of_one_band_and_valley_in_HSE06": {"electron": {"density_of_states": 0.71, "harmonic_mean": 0.47}, "hole": {"density_of_states": 1.0, "harmonic_mean": 0.96}}}, "notes_on_the_results": {"notes_with_values_in_HSE06_unless_they_name_another_method": ["In Hf_Si–P_Si(-1), P has left its site.", "This Hf_Si–P_Si(-2) lies 0.22 eV above the lowest that was found at that charge, and so is metastable. The level between the two charges' lowest states is at 4.93 eV from the valence band's edge.", "In Hf_Si–P_Si(-2), P has left its site.", "Hf_Si–P_Si(-2) is never the lowest charge (a negative U), by at least 0.27 eV: -1 and -3 are equal at 4.66 eV from the valence band's edge."]}, "run_times": ["HSE06 relaxation and search for lower electronic states in our DFT code, 4 runs (168 atoms): 19 to 28 s each on one H100.", "HSE06 in our DFT code: both charges' relaxations, the points of both curves, and the searches for lower electronic states (168 atoms): 147 s on one H100.", "HSE06 relaxation of the perfect supercell, and band edges in the primitive cell, in our DFT code (168 atoms): 27 s on one H200.", "HSE06 electron–phonon couplings with the band edges in our DFT code (168 atoms): 101 s on one H100.", "DD-r²SCAN in our DFT code: both charges' relaxations, the points of both curves, and the searches for lower electronic states (168 atoms): 173 s on one H100.", "DD-r²SCAN relaxation of the perfect supercell, and band edges in the primitive cell, in our DFT code (168 atoms): 17 s on one H200.", "HISS in our DFT code: both charges' relaxations, the points of both curves, and the searches for lower electronic states (168 atoms): 223 s on one H100.", "HISS relaxation of the perfect supercell, and band edges in the primitive cell, in our DFT code (168 atoms): 37 s on one H200.", "r²SCAN in our DFT code: both charges' relaxations, the points of both curves, and the searches for lower electronic states (168 atoms): 552 s on 32 vCPUs (Intel Xeon 6975P-C).", "r²SCAN relaxation of the perfect supercell, and band edges in the primitive cell, in our DFT code (168 atoms): 12 s on 32 vCPUs (AMD EPYC)."]}